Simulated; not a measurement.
{"what": "the Al 2p and O 1s XPS lines at a defect", "defect": "Al in place of Ga", "place": "2.1 Å into the amorphous InGa₃Zn₂O₈ from interface 1, amorphous InGa₃Zn₂O₈ under amorphous Al₂O₃", "stack": "amorphous Al₂O₃ on amorphous InGa₃Zn₂O₈", "model": "The clean cell has 270 atoms and is 11.0 × 11.0 Å in the plane. It repeats 14 Å of amorphous InGa₃Zn₂O₈ and 11 Å of amorphous Al₂O₃, with no vacuum. The periodic stack has 14 Å of amorphous InGa₃Zn₂O₈ and 11 Å of amorphous Al₂O₃, with two abrupt interfaces and no hydrogen. Both glasses were melted and quenched together, with walls to keep their cations from mixing, on the learned potential NEP89, and then annealed on the learned potential PET-MAD, while a restraint kept the layers from polarising along the normal. This one was chosen from 8 that r²SCAN relaxed, by their energies, gaps, built-in fields and odd coordinations. It was quenched as InGaZnO₄, and Ga then replaced half of the In, evenly in depth and on the sites with fewer neighbours. r²SCAN aged it by keeping whichever of 1022 local disturbances lowered it, and relaxed its atoms and its period at a fixed area. The glass rearranged on that replacement, with atoms moving by up to 2.2 Å, so a site may have other neighbours than in the InGaZnO₄ stack. It is one model of many possible local structures.", "method": "XPS binding energies by ΔSCF in VASP 6.6.1, with plane waves to 420 eV and PAW potentials, in the screened hybrid HSE06, the meta-GGA r²SCAN and the GGA PBEsol, each self-consistent. A binding energy is the total energy with one core electron taken from one atom, less the ground state's, with the atoms held. The valence electrons relax about the hole. The hole is spherical and has no spin, and the other core electrons are frozen, so there are no multiplets, spin–orbit splittings, satellites or widths. The structures were relaxed beforehand in our DFT code's HSE06. The runs have the one k-point (¼, ¼, ¼). The electron leaves the cell, and the hole's periodic images are removed by this study's own solution of Komsa and Pasquarello's model, with the layers' calculated optical permittivities. That leaves a lone hole at its nearest interface, with the thick layer on each side going on for ever, and with any layer of under 8.5 Å between them as it is. No layer has free carriers. The defect has the lowest form that a search found near its site, from starts that were built by rule or proposed by learned potentials. It's named as it was built, and its bonds show what it became. Only a few of the added and near atoms have a hole. Most near ones were picked for a bond to an added atom or for the largest change of their potential in our DFT code, so they aren't typical. Each charge has the spin that a search for lower electronic states found in our DFT code, and keeps it with the hole. Of the charges that stayed at the defect, those given are up to three that HSE06 has lowest as the Fermi level crosses the upper half of the gap of amorphous InGa₃Zn₂O₈, with the one at its top, and the neutral one of a bare O vacancy. None under −4 was tried, and those over +4 only for some impurities and added protons. The defect's own images are removed by that model too, with static permittivities, and its cell is lined up with the clean stack at the far atoms. The PAW files are Al_GW, Ga_d, In_d, O and Zn. VASP's warning from BRMIX comes once, as a charged cell's run starts from neutral atoms' densities, and is harmless there. Where mixing didn't settle, a run went on by direct minimisation, and any error from FEXCP is that first try's.", "known_errors": "Against measurements, this study's HSE06 values (r²SCAN's at metals) were off on average by 0.32 eV (28.4%) in 55 shifts of atoms at interfaces or defects (with the right sign in 50 of the 51 of 0.3 eV or more), 0.33 eV (12.1%) in 16 shifts between layers (with the right sign in 16 of the 16 of 0.3 eV or more) and 0.42 eV (42% of a typical shift of 1 eV) in 38 lines counted from another element's or from a metal's Fermi level. Our marks are 25% with nine right signs in ten for each of the first two groups, and 0.5 eV for the third. By those, the first misses. Without GeO₂'s values, whose miss led us to change Ge's PAW file, the first group was 0.29 eV (26.6%) off, and the first misses. 49 more measured values have no calculated one. A measured peak's assignment to a bonding is itself often inferred, and some were measured on another shell, as Ga's and Ge's 3d. Of the shifts in the first two groups, O's 12 were 0.50 eV (32.1%) off. As a test of the frozen core, HSE06's shifts between gas molecules were set against all-electron ΔSCF in PySCF: Al 2p was, on average over 2 shifts, 0.15 eV (12%) off; O 1s was, on average over 15 shifts, 0.02 eV (1%) off. In r²SCAN, a cell of twice the area moved six shifts in three clean stacks by up to 0.04 eV (4% of a shift of 1 eV), and a 4 × 4 mesh of k-points by up to 0.01. A shift between two layers includes this model's interface dipole. Its error can only be judged from the band offsets, which have the functional's own error too. Over this study's defects the size checks average 0.02, 0.03 and 0.07 eV at charges 0, ±1 and ±2 (about 9, 3 and 6% of the initial-state changes), though far-reaching forms have none. At ±3 and ±4, where few have one, the correction for the defect's images averages 0.4 eV (25%). No higher charge has one, so those are the least sure. ", "conventions": "A shift is positive where the binding energy is higher, and counts from a layer's mean line in the clean stack: Al 2p and O 1s from that of the amorphous Al₂O₃ and O 1s from that of the amorphous InGa₃Zn₂O₈. A mean line is that of the layer's regular inner atoms, with their mean initial state and the mean screening of up to three of them. A shift's initial-state part is that of the core's Kohn–Sham level in the ground state, and its final-state part is the rest, which comes from how the hole is screened. Where both layers have an element, each atom's shift counts from the layer in which it lies. No shift between the two layers is given, since this model's interface dipole is probably far from a real stack's. Each binding energy is calculated as a difference from the same line in a gas, and put on an absolute scale by the measured Al 2p at 79.33 eV in Al(C₅H₇O₂)₃ (as given in Schaaf, Lawrence Berkeley Laboratory preprint LBL-4176, 1975, on an old scale that is probably about 0.2 eV low) and O 1s at 539.9 eV in H₂O (as given in Huang, J. Chem. Theory Comput., 20, 7990, 2024). A shift uses no measured value. The valence edge of amorphous InGa₃Zn₂O₈ is its bulk's, at the layer's middle in the clean stack, in each functional's own bands, and a crystal's includes spin–orbit coupling. Its distance from this cell's last filled level is our DFT code's, with r²SCAN's for PBEsol. A measurement from the Fermi level is higher by that level's height over the edge. An IAO charge is an atom's charge in our DFT code's intrinsic atomic orbitals, in HSE06, without the hole. Atoms keep their numbers in the clean stack. A depth counts from the plane that divides two layers, which an interface's own atoms can lie on either side of. Interface 1 is amorphous InGa₃Zn₂O₈ under amorphous Al₂O₃. Interface 2 is amorphous InGa₃Zn₂O₈ over amorphous Al₂O₃. Added atoms follow the last. A change is an atom's binding energy with the defect, less its own in the clean stack. Places in Å count from the defect's centre, with z across the layers. A size check is what a cell of twice the area, relaxed again, would add to a line's initial-state part, going by the potential at that atom in our DFT code's HSE06. The values don't include it.", "mean_lines_of_the_clean_stack": [{"line": "O 1s", "layer": "amorphous InGa₃Zn₂O₈", "inner_atoms": 45, "of_which_a_hole_counts_in_the_mean": 3, "shift_eV": "the zero", "O 1s binding energy from the valence edge of amorphous InGa₃Zn₂O₈, eV": {"HSE06": 528.02, "r²SCAN": 528.86, "PBEsol": 529.22}, "standard_deviation_of_their_initial_state_shifts_in_PBEsol_eV": 0.39, "slope_of_the_layer's_initial_state_shifts_along_z_in_PBEsol_eV_per_nm": 0.11, "part of the line that is screening by the other layers, in the continuum model, eV": 0.03}, {"line": "Al 2p", "layer": "amorphous Al₂O₃", "inner_atoms": 24, "of_which_a_hole_counts_in_the_mean": 3, "shift_eV": "the zero", "Al 2p binding energy on a scale that puts the mean O 1s line of the amorphous Al₂O₃ at 531 eV, eV": {"HSE06": 74.55, "r²SCAN": 74.48, "PBEsol": 74.4}, "standard_deviation_of_their_initial_state_shifts_in_PBEsol_eV": 0.3, "slope_of_the_layer's_initial_state_shifts_along_z_in_PBEsol_eV_per_nm": -0.11, "part of the line that is screening by the other layers, in the continuum model, eV": -0.05}, {"line": "O 1s", "layer": "amorphous Al₂O₃", "inner_atoms": 39, "of_which_a_hole_counts_in_the_mean": 3, "shift_eV": "the zero", "standard_deviation_of_their_initial_state_shifts_in_PBEsol_eV": 0.45, "slope_of_the_layer's_initial_state_shifts_along_z_in_PBEsol_eV_per_nm": -0.11, "part of the line that is screening by the other layers, in the continuum model, eV": -0.04}], "the_same_atoms_in_the_clean_stack": [{"atom": "O266", "place": "4.0 Å into the amorphous InGa₃Zn₂O₈ from interface 1", "bonds_angstrom": {"Ga3": 1.851, "Ga6": 1.878, "In38": 2.341}, "bond_angles_degrees": [93, 127, 129], "iao_charge": -0.84, "O 1s shift, eV": {"HSE06": -0.12, "r²SCAN": -0.1, "PBEsol": -0.09}, "parts_of_PBEsol's_shift_eV": {"initial_state": -0.05, "final_state": -0.04}}, {"atom": "O138", "place": "1.5 Å into the amorphous InGa₃Zn₂O₈ from interface 1", "bonds_angstrom": {"Ga3": 1.845, "Ga14": 1.869, "Zn59": 1.978}, "bond_angles_degrees": [96, 126, 138], "iao_charge": -0.92, "O 1s shift, eV": {"HSE06": -0.43, "r²SCAN": -0.38, "PBEsol": -0.34}, "parts_of_PBEsol's_shift_eV": {"initial_state": -0.56, "final_state": 0.22}}], "with_the_defect": [{"charge": "0", "net_spin_moment_mu_B": 0, "Fermi levels at which our DFT code's HSE06 has it lowest of the charges that stayed at the defect, in eV over the valence edge of amorphous InGa₃Zn₂O₈ where that layer comes nearest, in a gap of 2.86 eV": [0.0, 2.86], "place": "2.1 Å into the amorphous InGa₃Zn₂O₈ from interface 1", "new_bonds_angstrom": {"O138–Al271": 1.77, "O246–Al271": 1.85, "O266–Al271": 1.78, "O268–Al271": 1.82}, "atoms_with_a_hole": [{"atom": "Al271", "which": "added", "place": "2.1 Å into the amorphous InGa₃Zn₂O₈ from interface 1", "bonds_angstrom": {"O138": 1.773, "O266": 1.783, "O268": 1.824, "O246": 1.85}, "iao_charge": 1.29, "Al 2p shift, eV": {"HSE06": 0.24, "r²SCAN": 0.19, "PBEsol": 0.19}, "parts_of_PBEsol's_shift_eV": {"initial_state": 0.43, "final_state": -0.24}, "size_check_eV": 0.0}, {"atom": "O266", "which": "bonded to the added Al", "place": "3.9 Å into the amorphous InGa₃Zn₂O₈ from interface 1", "bonds_angstrom": {"Al271": 1.783, "Ga6": 1.873, "In38": 2.355}, "bond_angles_degrees": [92, 128, 130], "iao_charge": -0.89, "O 1s shift, eV": {"HSE06": -0.2, "r²SCAN": -0.17, "PBEsol": -0.18}, "parts_of_PBEsol's_shift_eV": {"initial_state": -0.37, "final_state": 0.19}, "change_eV": {"HSE06": -0.08, "r²SCAN": -0.07, "PBEsol": -0.09}, "parts_of_PBEsol's_change_eV": {"initial_state": -0.32, "final_state": 0.23}, "size_check_eV": 0.01}, {"atom": "O138", "which": "bonded to the added Al", "place": "1.5 Å into the amorphous InGa₃Zn₂O₈ from interface 1", "bonds_angstrom": {"Al271": 1.773, "Ga14": 1.877, "Zn59": 1.985}, "bond_angles_degrees": [94, 125, 139], "iao_charge": -0.97, "O 1s shift, eV": {"HSE06": -0.4, "r²SCAN": -0.35, "PBEsol": -0.33}, "parts_of_PBEsol's_shift_eV": {"initial_state": -0.76, "final_state": 0.43}, "change_eV": {"HSE06": 0.02, "r²SCAN": 0.02, "PBEsol": 0.01}, "parts_of_PBEsol's_change_eV": {"initial_state": -0.2, "final_state": 0.21}, "size_check_eV": 0.02}], "near_atoms_angstrom": {"Al271": [0.0, 0.0, 0.0], "O138": [1.57, 0.52, 0.65], "O266": [0.4, -0.06, -1.74], "O268": [-0.94, 1.07, 1.14], "O246": [-0.81, -1.64, 0.24], "O103": [-2.39, 0.55, -1.16], "Ga12": [-2.26, 1.91, 0.1], "Zn47": [-0.33, -2.21, 1.99], "Al180": [-0.7, 1.14, 2.99], "Ga6": [1.0, -1.5, -2.77], "O226": [-0.25, -0.65, 3.24], "Zn59": [3.34, -0.05, -0.04], "Ga18": [-1.38, -2.97, -0.93], "Ga14": [2.27, 1.87, 1.75], "Zn41": [-1.65, 0.34, -3.09], "O216": [1.54, -2.7, 1.93], "O85": [0.01, -3.04, -2.13]}, "PBEsol's initial-state changes of the near atoms' lines, with no hole, eV": {"O138 1s": -0.2, "O266 1s": -0.32, "O268 1s": -0.14, "O246 1s": -0.13, "O103 1s": 0.0, "Ga12 2p": 0.04, "Zn47 2p": 0.03, "Al180 2p": 0.06, "Ga6 2p": -0.01, "O226 1s": 0.02, "Zn59 2p": 0.01, "Ga18 2p": 0.05, "Ga14 2p": 0.01, "Zn41 2p": -0.01, "O216 1s": 0.0, "O85 1s": 0.03}}], "agreement_of_the_functionals_on_the_changes": {"margin": 0.1, "all methods": {"on_each_atom's_sign": {"agree": 0, "disagree": 0, "too_close_to_tell": 2}, "on_each_pair's_order": {"agree": 0, "disagree": 0, "too_close_to_tell": 1}}, "r²SCAN against HSE06": {"on_each_atom's_sign": {"agree": 0, "disagree": 0, "too_close_to_tell": 2}, "on_each_pair's_order": {"agree": 0, "disagree": 0, "too_close_to_tell": 1}, "mean_difference": 0.005, "mean_absolute_difference_as_percent_of_the_mean_size": null, "mean_absolute_difference_in_changes_between_atoms_as_percent_of_their_mean_size": null}, "PBEsol against HSE06": {"on_each_atom's_sign": {"agree": 0, "disagree": 0, "too_close_to_tell": 2}, "on_each_pair's_order": {"agree": 0, "disagree": 0, "too_close_to_tell": 1}, "mean_difference": -0.01, "mean_absolute_difference_as_percent_of_the_mean_size": null, "mean_absolute_difference_in_changes_between_atoms_as_percent_of_their_mean_size": null}}, "median minutes for one hole on 32 CPUs, with each functional starting from the last one's orbitals": {"PBEsol": 8.8, "r²SCAN": 5.6, "HSE06": 61.8}, "run_times": ["single points of the ground state in VASP, in PBEsol, then r²SCAN, then HSE06, 2 runs (270 atoms): 5,271 to 6,343 s each on 32 vCPUs (AMD EPYC).", "single points with a core hole in VASP, in PBEsol, then r²SCAN, then HSE06, 14 runs (270 atoms): 2,937 to 5,814 s each on 32 vCPUs (AMD EPYC, Intel Xeon)."]}